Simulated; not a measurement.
{"formula": "Sc3Ga5O12", "space_group": "Ia-3d", "property": "point defect", "of": {"defect": "interstitial Ga"}, "method": {"name": "r²SCAN supercell at one k-point, searched from several starting structures in PBEsol, relaxed in VASP, given its energies by single points in our DFT code, corrected for its size, and set against HSE06's band edges", "program": "VASP 6.6.1 for the supercells' structures, with our DFT code for their energies, our DFT code for the band edges and the permittivity, and pydefect 0.10.1 for the correction", "known_error": "This sort of defect wasn't checked systematically, but donors' levels deeper than 0.1 eV were 0.4 eV from measured ones on average, and anion vacancies' 0.6 eV; formation energies were 0.5 eV off for Schottky and Frenkel pairs, nearly all in halides, and a like calculation of neutral oxygen vacancies was 0.8 eV off. All those tests but the oxygen vacancies' had VASP's energies for the supercells, and not our DFT code's. The cells weren't relaxed again in our DFT code, which would usually change the energies only slightly."}, "notes": ["Charges from +3 to +1 were calculated, in a supercell of 80 atoms whose images lie 10.3 Å apart. There, at one mean-value k-point, away from Γ, VASP relaxed nine defect structures with PBEsol, and then, with r²SCAN, the best at each charge that the defect held. A relaxation stops, often at its first step in the second functional, once it is predicted to gain under 4 meV more in the first or 8 meV in the second, and that gain is counted. One that runs out of steps may have up to 50 meV left. The size correction (after Kumagai and Oba) uses a static permittivity of 21.", "Only its likeliest places were calculated, so a lower one may have been missed. Only the nearest neighbours are listed, so longer bonds may be left out. HSE06 often makes so wide a gap too narrow, by a few tenths of an eV or, in the widest, by over 2 eV, so levels may lie further from one edge or both than is given, and one just inside the true gap may be missed. The edges' error also passes into the formation energies of charged states, and of those with a shallow or localised carrier.", "The remaining notes are on the crystal's structure and ground state.", "The gap in r²SCAN is typically 20 to 30% too narrow, by our tests."], "caution": "Some of these results are doubtful; see the notes after them.", "structure": {"cell": {"a": 11.95}, "sites": [["Sc", "24c", 0.125, 0, 0.25], ["Ga", "16a", 0, 0, 0], ["Ga", "24d", 0.375, 0, 0.25], ["O", "96h", 0.0242, 0.0596, 0.6519]], "relaxed_in": "r²SCAN", "starting_structure": "a calculated one from the Alexandria database"}, "values": {"host_band_gap_eV": 5.45, "stable_charges": [3, 1], "further_charges_may_be_stable": true, "transition_levels": [{"charges": "+3/+1", "above_valence_band_eV": 3.9, "below_conduction_band_eV": 1.55}], "formation_energy_with_fermi_level_at_valence_band_top_eV": {"+3": -5.73, "+1": 2.06}, "formation_energy_with_fermi_level_in_mid_gap_eV": 2.43, "growth_for_these_energies": {"favours_the_defect": "most", "chemical_potentials_from_elements_at_0_K_eV": {"Ga": -0.18}, "in_equilibrium_with": ["the phases into which the crystal would decompose, in its place", "solid Ga₂O₃ from the Materials Project", "solid GaO from our own calculations"]}, "opposite_growth": {"chemical_potentials_from_elements_at_0_K_eV": {"Ga": -3.57}, "in_equilibrium_with": ["the phases into which the crystal would decompose, in its place", "O₂ gas at 1000 K and 1 bar", "solid Ga₂O₃ from the Materials Project"], "adds_to_formation_energy_eV": 3.39}}, "ground_state": {"method": "r²SCAN", "program": "our DFT code", "energy_above_hull_meV_per_atom": 51, "magnetic_order": "none"}, "notes_on_the_results": {"notes": ["Aligned by the mean electrostatic potential, HSE06's valence-band top lies 0.73 eV below r²SCAN's, and its conduction-band bottom 0.48 eV above r²SCAN's, whose gap is 4.23 eV with the supercell's settings. Unless it is said below, a deep level stays put while those edges move, so its depth changes by that edge's shift.", "The formation energies and levels are from single points in our DFT code with r²SCAN, at the same k-point, on the structures that VASP relaxed: the perfect cell's and the defect's at charges of +3, +2 and +1, and also as the trapped electron distorts it. The elements' energies are our DFT code's too, as the chemical potentials are. The structures, the spins, the orbitals that decide which states count, the band masses and the relaxation that follows a capture are VASP's. So are r²SCAN's own gap and band edges above.", "The level (+3/+1) takes more than one electron at once (negative U), and there the charge +2 lies 0.25 eV higher with its electron self-trapped (and its self-interaction taken out). It isn't known whether the defect can turn negative.", "At a charge of +3, it has 6 O at 1.90 to 2.12 Å, and 2 O atoms have moved 0.6 to 0.8 Å off their sites. At a charge of +1, it has 3 O at 1.90 to 2.18 Å, and one Ga atom has moved 0.9 Å away from it.", "These energies put the crystal 51 meV per atom above its competing phases of other formulas, so it is taken as level with them, which narrows the chemical potentials' range or fixes them. From its element at 0 K, whatever else that would form, it costs 0.18 eV less.", "The following capture's numbers are only for information, and aren't settled, since one of its two states is never stable. At a charge of +2 the defect can capture a hole from the valence-band top, which frees 4.15 eV. The atoms then move, by 9.5 amu^½ Å in mass-weighted distance, and give 1.71 eV to phonons, so the emission peaks at 2.44 eV. Of that relaxation, 0.44 eV is the correction for the cell's size, mostly for the ions' polarisation beyond it. The motion and its forces are only those within the cell. By the forces that set off that motion, the phonons' mean energy is 56 meV, and so the Huang–Rhys factor is 31. That makes the band 0.73 eV wide at half its height in the cold, and 0.82 eV at 300 K. The two states' parabolas cross 0.87 eV up, which is the classical barrier to capture without light. Any error in HSE06's gap passes into these energies. This capture is at the level (+3/+2), 4.15 eV above the valence-band top and 1.30 eV below the conduction-band bottom. That isn't among the levels above, since the state at a charge of +2 misses being stable by 0.25 eV where it comes nearest. In that state the electron traps itself. 35% of its orbital is on one Ga, with 30% in all on four O nearby. The Ga's 5 bonds to O, of 1.79 to 2.03 Å, change by between −0.05 and +0.97 Å. The Ga moves 0.92 Å relative to those neighbours.", "These further numbers aren't settled. With a calculated band mass of 0.64 free-electron masses, a hydrogen-like model would bind the electron at a charge of 0 by roughly 0.019 eV.", "No charge more negative than +1 was calculated. The defect may rearrange again to take more carriers, so which of those are stable isn't known.", "These numbers aren't settled, and are only for information. With the Fermi level at the valence-band top, the formation energy came out at 7.49 eV or less at a charge of 0. A bound isn't a run's energy, but that of the next charge with a weakly bound carrier added.", "With the Fermi level at the valence-band top, the formation energy is −1.59 eV at a charge of +2. By these runs that charge is never stable.", "O₂ is taken as no richer than at 1000 K and 1 bar, and all else is at 0 K. With the Fermi level less than 1.91 eV above the valence-band top its energy is below zero, so it would form until it had pushed the Fermi level back. No growth is in equilibrium with so unstable a crystal. Its own atoms' chemical potentials are on average 0.05 eV higher than those that are used, and one element's may be many times that, which would shift the formation energies, but not the levels."]}, "run_times": {"this_property": ["Our DFT code, r²SCAN single point (80 atoms, 3×3×3 k-mesh): 19 s on 4 vCPUs (Intel Xeon 6975P-C).", "Our DFT code, HSE06 single point (80 atoms, 2×2×2 k-mesh): 4.2 min on 16 vCPUs (Intel Xeon).", "Our DFT code, r²SCAN single point with band energies (80 atoms, 3×3×3 k-mesh, bands at 4 k-points): 25 s on 4 vCPUs (Intel Xeon 6975P-C).", "Our DFT code, r²SCAN DFPT Γ-point phonons, permittivity and Born charges with their ground state (80 atoms, 3×3×3 k-mesh, further k-points of its own for the field's response): 11 s on one H100 GPU.", "pydefect, finite-size charge corrections, 19 runs: 1 to 4 s each on 4 vCPUs, summing to 44 s.", "Our DFT code, r²SCAN single point, 5 runs (1 k-point): from 30 s (80 atoms) to 1.8 min (81 atoms, spin-polarised, charged cell) on 4 vCPUs (Intel Xeon), summing to 4.9 min.", "Our DFT code, r²SCAN single point with band energies, 2 runs (80 atoms, 3×3×3 k-mesh, bands at 11 k-points): 2.5 to 3.7 min each on 4 vCPUs (Intel Xeon).", "Its runs, timed or not, include those on the perfect crystal, and any on an element, but not those behind its hull of competing phases."]}}